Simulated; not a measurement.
{"material": "amorphous SiO₂/largely crystalline HfO₂ with an oxide layer of 50% Gd and 50% Ho", "family": "dipole layers between amorphous silica and largely crystalline hafnia", "design": {"dopant": "Ho", "codopant": "Gd", "share": 50}, "added_cations_1e14_per_cm2": {"Gd": 3.63, "Ho": 3.63}, "method": "Learned potentials made this structure. NEP89 quenched the two films, and PET-MAD relaxed them, and then, with every mass set to 25 u, melted the middle of the stack at 5000 K, held it at 3200 K for 4.5 ps, cooled it to 1400 K in 9 ps and then to 100 K, and relaxed it. r²SCAN in VASP at 420 eV (PAW, Γ point, dipole correction) then relaxed it for up to 12 steps, towards 0.12 eV/Å. Atoms tagged 0 stayed where the potentials put them, and those tagged 2 moved as one body. A threshold shift is the vacuum step of a blank, which is the same stack with a layer of HfO₂, less this stack's. The learned potential is poor for open 4f shells, so it melted Y in place of Gd, and only the DFT relaxation tells the two apart. There Gd is trivalent, with its 4f electrons held in the core, so their levels are left out of the gap. The learned potential is poor for open 4f shells, so it melted Y in place of Ho, and only the DFT relaxation tells the two apart. There Ho is trivalent, with its 4f electrons held in the core, so their levels are left out of the gap. Our DFT code has no PAW file of Eu, Gd or Yb with 4f in the core, so VASP calculated these cells. The undoped ones are our DFT code's.", "check_against_measurements": "This method missed its check: for six elements, differences between mean shifts were 0.32 V off, where 0.25 was allowed and predicting no change gives 0.44. That supports a large change's direction, and not its size. The other quantities are unchecked. Measured with Gd alone, in other stacks: about −0.35 V from a cap of unknown dose, though +0.11 V without the gate's silicon overlayer (Caraveo-Frescas et al., Applied Physics Letters, 2012). No measured shift was compared for Ho.", "limits": "There is no silicon channel, gate metal or fixed charge, and the layer was put at the interface by hand. The potentials have no explicit long-range electrostatics. PET-MAD's energies favour large dipoles more than r²SCAN's do, so it probably exaggerates differences between layers. The slab's free faces can set its gap. The melt's height is fixed by an assumed volume for each oxide, which the added thickness mostly repeats.", "note": "This is one small glass. Its step scatters from glass to glass by 0.6 to 1.2 V, depending on the layer, so only the mean of many is a prediction. A state's shares are of its weight inside VASP's PAW spheres, and another division would give other shares.", "caution": "Some of these results are doubtful; see the notes after them.", "zero_of_the_shifts": "The blank only adds HfO₂ to HfO₂, which should shift nothing, yet its vacuum step lies 0.26 ± 0.05 V from that of the stack with no layer, for an unknown cause. So the zero of these shifts is unsure by about that much, and those from the blank were mostly more negative than the measured ones.", "threshold_shift_of_all_cells_V": {"mean": -0.358, "standard_error": 0.07, "cells": 127, "mean_from_the_stack_with_no_layer": -0.099}, "r2SCAN": {"vacuum_step_hafnia_less_silica_eV": -1.635, "slab_gap_eV": 4.109, "highest_filled_state_shares": {"O": 0.95, "Si": 0.01, "Hf": 0.0, "Gd": 0.0, "Ho": 0.04}, "lowest_empty_state_shares": {"O": 0.14, "Si": 0.0, "Hf": 0.85, "Gd": 0.0, "Ho": 0.0}, "threshold_shift_V": -0.223, "largest_force_left_eV_per_angstrom": 0.112, "dopants": {"Gd": {"effective_coordination_number": 5.5, "oxygen_bond_angstrom": 2.28, "share_of_its_oxygens_on_Si": 0.25, "share_of_its_oxygens_on_Hf": 0.8}, "Ho": {"effective_coordination_number": 4.57, "oxygen_bond_angstrom": 2.21, "share_of_its_oxygens_on_Si": 0.68, "share_of_its_oxygens_on_Hf": 0.42}}, "Si_O_Si_bridges": 41, "oxygens_on_one_Si": 14, "O_O_bonds": 0}, "structure_from_the_learned_potentials": {"cell_angstrom": [10.5, 10.5, 29.0], "elements": "O O Si O Si O O O O O Si Si O O O O O O O Si O O Si O O O O O Si O O O O Si O Si O Si O O Si O O O Si O O O Si O Si Si Si Si Si O O O O O O O O O Si Si Si Si O Si O Si Hf O O O Hf Hf O O O O O O Hf Hf O O O O O O O O O O O O O O O Hf Hf O O Hf Hf O O Hf Hf O O O Hf O O Hf Hf Hf O Hf O O O O O Hf O O Hf Hf O Hf O O O O Hf Hf O O Hf Hf Gd O O O Ho Gd Ho O O O O Ho O O Gd Ho O Gd O O", "tags": "00010011011110000011101100110101000001010110010010111111110011111000000011221221212122212111122122222211211112222122112211212112221121111212111211111111111111111111", "positions_angstrom": [[3.497, 2.172, 6.117], [4.709, 10.22, 8.444], [0.591, 2.062, 8.479], [7.447, 2.523, 9.357], [2.102, 1.363, 6.127], [1.678, 7.81, 5.019], [0.831, 2.105, 10.046], [5.679, 3.829, 10.521], [9.574, 1.588, 8.135], [8.595, 0.405, 10.304], [7.278, 3.414, 10.671], [0.396, 5.623, 11.619], [6.883, 6.346, 12.229], [1.025, 2.388, 5.462], [9.637, 4.157, 6.21], [4.038, 8.484, 5.671], [7.383, 0.137, 8.086], [5.687, 0.768, 6.277], [4.227, 6.413, 10.872], [5.238, 3.856, 8.935], [0.035, 5.977, 10.052], [10.448, 8.305, 8.752], [4.48, 10.216, 10.109], [8.107, 4.759, 10.383], [1.365, 6.654, 7.4], [8.922, 6.267, 7.83], [8.434, 7.382, 10.284], [2.264, 7.223, 9.566], [2.509, 8.99, 5.777], [7.997, 0.569, 13.196], [2.26, 10.498, 5.252], [3.126, 9.436, 10.466], [4.19, 7.248, 8.048], [8.236, 1.189, 8.954], [9.948, 6.637, 5.484], [6.011, 10.142, 7.418], [7.526, 5.428, 5.79], [3.694, 6.394, 9.344], [5.747, 3.474, 6.192], [3.058, 0.524, 15.714], [4.978, 2.168, 6.731], [9.388, 5.819, 12.316], [9.965, 2.104, 12.297], [4.911, 2.234, 8.374], [9.001, 5.64, 6.339], [5.763, 9.5, 10.81], [5.216, 6.1, 6.152], [1.629, 1.094, 7.675], [0.841, 2.506, 11.607], [0.963, 3.523, 7.839], [4.859, 7.264, 15.1], [9.591, 6.957, 9.141], [3.656, 1.458, 12.377], [3.223, 9.833, 14.677], [8.12, 6.088, 11.277], [3.911, 4.808, 8.853], [4.065, 6.614, 13.793], [2.037, 1.695, 12.29], [6.573, 4.87, 8.245], [2.074, 9.091, 7.33], [7.484, 2.912, 12.158], [4.321, 1.171, 10.897], [8.793, 2.922, 14.478], [2.326, 2.655, 17.886], [8.568, 2.064, 13.136], [6.244, 4.941, 6.638], [4.938, 7.596, 6.68], [1.471, 7.997, 8.325], [6.199, 8.6, 6.952], [1.042, 6.544, 5.8], [1.518, 5.007, 5.517], [0.704, 3.779, 6.236], [9.768, 9.08, 19.785], [7.926, 2.716, 19.776], [6.306, 6.573, 22.166], [9.806, 4.05, 21.976], [6.225, 3.832, 19.917], [8.056, 5.457, 22.458], [8.052, 9.337, 23.912], [8.074, 0.078, 20.266], [6.306, 4.048, 21.974], [0.977, 0.03, 20.336], [2.806, 6.572, 22.167], [8.081, 5.268, 16.344], [4.555, 5.458, 22.458], [1.054, 0.21, 22.444], [8.059, 6.898, 23.978], [10.072, 5.141, 18.232], [9.805, 1.329, 22.158], [2.559, 0.037, 18.349], [9.785, 0.041, 18.28], [4.578, 2.723, 19.549], [4.597, 5.283, 20.29], [4.553, 9.338, 23.916], [4.556, 6.897, 23.981], [1.07, 5.215, 20.293], [6.303, 9.301, 21.962], [4.554, 4.084, 23.927], [9.806, 6.575, 22.156], [4.553, 1.642, 23.972], [9.806, 9.304, 21.96], [6.306, 8.047, 23.548], [4.587, 6.373, 18.446], [4.55, 10.067, 20.31], [2.806, 9.298, 21.962], [1.078, 6.919, 14.731], [9.83, 3.917, 19.814], [4.566, 3.155, 16.385], [1.036, 2.67, 20.131], [1.054, 5.458, 22.457], [9.806, 8.045, 23.543], [1.056, 4.084, 23.929], [1.055, 1.641, 23.975], [5.995, 7.735, 18.591], [2.806, 8.047, 23.549], [2.804, 1.324, 22.156], [3.794, 10.493, 13.235], [6.357, 4.011, 16.247], [9.805, 2.791, 23.556], [6.305, 2.79, 23.554], [3.145, 7.665, 18.838], [0.965, 1.269, 18.666], [8.054, 4.084, 23.93], [9.758, 7.297, 14.763], [2.804, 4.048, 21.973], [8.05, 8.076, 19.989], [2.067, 8.761, 14.125], [4.554, 0.208, 22.442], [1.05, 6.896, 23.978], [6.305, 1.325, 22.16], [8.113, 1.27, 18.398], [2.778, 3.753, 19.799], [8.055, 1.642, 23.976], [2.683, 9.283, 19.886], [1.02, 8.023, 20.09], [8.096, 5.186, 20.255], [9.906, 7.734, 18.22], [1.054, 9.336, 23.914], [1.092, 6.632, 18.572], [8.055, 0.211, 22.443], [1.339, 6.628, 12.47], [4.275, 8.765, 15.373], [6.42, 9.356, 19.779], [2.805, 2.79, 23.552], [9.705, 3.819, 16.21], [4.251, 2.836, 12.955], [6.259, 4.622, 14.38], [1.672, 6.803, 16.62], [4.189, 1.243, 17.439], [8.096, 6.505, 18.393], [7.663, 9.656, 11.629], [2.814, 5.143, 18.345], [6.432, 7.471, 14.956], [7.434, 2.493, 16.923], [1.008, 4.139, 11.695], [5.009, 4.842, 12.622], [4.54, 6.16, 16.354], [9.908, 2.557, 18.085], [2.789, 4.435, 16.3], [3.07, 8.024, 12.023], [0.96, 4.764, 15.136], [7.941, 6.185, 14.322], [6.179, 4.911, 18.195], [6.361, 0.227, 18.247]]}, "structure_after_r2SCAN": {"cell_angstrom": [10.5, 10.5, 29.0], "elements": "O O Si O Si O O O O O Si Si O O O O O O O Si O O Si O O O O O Si O O O O Si O Si O Si O O Si O O O Si O O O Si O Si Si Si Si Si O O O O O O O O O Si Si Si Si O Si O Si Hf O O O Hf Hf O O O O O O Hf Hf O O O O O O O O O O O O O O O Hf Hf O O Hf Hf O O Hf Hf O O O Hf O O Hf Hf Hf O Hf O O O O O Hf O O Hf Hf O Hf O O O O Hf Hf O O Hf Hf Gd O O O Ho Gd Ho O O O O Ho O O Gd Ho O Gd O O", "tags": "00010011011110000011101100110101000001010110010010111111110011111000000011221221212122212111122122222211211112222122112211212112221121111212111211111111111111111111", "positions_angstrom": [[3.497, 2.172, 6.117], [4.709, 10.22, 8.444], [0.591, 2.062, 8.479], [7.442, 2.53, 9.335], [2.102, 1.363, 6.127], [1.678, 7.81, 5.019], [0.837, 2.128, 10.042], [5.684, 3.865, 10.508], [9.574, 1.588, 8.135], [8.566, 0.405, 10.313], [7.269, 3.414, 10.652], [0.365, 5.674, 11.594], [6.838, 6.45, 12.103], [1.025, 2.388, 5.462], [9.637, 4.157, 6.21], [4.038, 8.484, 5.671], [7.383, 0.137, 8.086], [5.687, 0.768, 6.277], [4.223, 6.444, 10.846], [5.232, 3.857, 8.925], [0.027, 5.987, 10.021], [10.448, 8.305, 8.752], [4.449, 10.296, 10.094], [8.119, 4.754, 10.384], [1.365, 6.654, 7.4], [8.922, 6.267, 7.83], [8.415, 7.406, 10.214], [2.272, 7.24, 9.569], [2.509, 8.99, 5.777], [7.975, 0.55, 13.181], [2.26, 10.498, 5.252], [3.087, 9.519, 10.429], [4.19, 7.248, 8.048], [8.236, 1.189, 8.954], [9.948, 6.637, 5.484], [6.011, 10.142, 7.418], [7.526, 5.428, 5.79], [3.687, 6.388, 9.322], [5.747, 3.474, 6.192], [2.975, 0.737, 15.556], [4.978, 2.168, 6.731], [9.355, 5.919, 12.271], [9.951, 2.064, 12.259], [4.911, 2.234, 8.374], [9.001, 5.64, 6.339], [5.719, 9.595, 10.841], [5.216, 6.1, 6.152], [1.629, 1.094, 7.675], [0.813, 2.54, 11.598], [0.963, 3.523, 7.839], [4.802, 7.485, 14.965], [9.587, 6.97, 9.116], [3.667, 1.61, 12.307], [3.188, 10.031, 14.535], [8.095, 6.124, 11.205], [3.898, 4.804, 8.844], [4.026, 6.78, 13.682], [2.041, 1.798, 12.296], [6.573, 4.87, 8.245], [2.074, 9.091, 7.33], [7.471, 2.877, 12.118], [4.275, 1.282, 10.813], [8.795, 2.936, 14.405], [2.251, 2.959, 17.657], [8.552, 2.043, 13.095], [6.244, 4.941, 6.638], [4.938, 7.596, 6.68], [1.471, 7.997, 8.325], [6.199, 8.6, 6.952], [1.042, 6.544, 5.8], [1.518, 5.007, 5.517], [0.704, 3.779, 6.236], [9.734, 9.401, 19.571], [7.851, 3.036, 19.573], [6.258, 6.911, 21.936], [9.758, 4.388, 21.747], [6.161, 4.128, 19.721], [8.008, 5.796, 22.229], [8.003, 9.675, 23.682], [8.015, 0.408, 20.054], [6.258, 4.387, 21.745], [0.934, 0.352, 20.127], [2.757, 6.91, 21.938], [8.046, 5.509, 16.174], [4.507, 5.797, 22.228], [1.006, 0.548, 22.214], [8.01, 7.236, 23.749], [10.051, 5.445, 18.05], [9.756, 1.668, 21.928], [2.508, 0.358, 18.165], [9.747, 0.355, 18.084], [4.507, 3.048, 19.358], [4.56, 5.606, 20.095], [4.505, 9.676, 23.686], [4.507, 7.235, 23.752], [1.033, 5.54, 20.09], [6.254, 9.639, 21.733], [4.505, 4.422, 23.698], [9.757, 6.913, 21.927], [4.505, 1.98, 23.743], [9.758, 9.642, 21.731], [6.258, 8.386, 23.319], [4.528, 6.667, 18.281], [4.497, 10.39, 20.092], [2.757, 9.637, 21.732], [1.013, 7.192, 14.577], [9.773, 4.234, 19.614], [4.537, 3.396, 16.221], [0.998, 2.993, 19.929], [1.006, 5.796, 22.227], [9.758, 8.384, 23.314], [1.008, 4.422, 23.699], [1.006, 1.98, 23.745], [5.91, 8.044, 18.431], [2.757, 8.385, 23.32], [2.756, 1.663, 21.927], [3.873, 10.68, 13.163], [6.302, 4.275, 16.12], [9.757, 3.129, 23.327], [6.257, 3.129, 23.325], [3.089, 7.96, 18.656], [0.918, 1.582, 18.475], [8.006, 4.422, 23.701], [9.719, 7.665, 14.591], [2.755, 4.386, 21.744], [8.007, 8.43, 19.763], [2.051, 8.962, 13.922], [4.505, 0.547, 22.213], [1.002, 7.235, 23.749], [6.256, 1.663, 21.931], [8.063, 1.562, 18.222], [2.718, 4.062, 19.607], [8.007, 1.98, 23.747], [2.638, 9.594, 19.675], [0.977, 8.352, 19.891], [8.055, 5.503, 20.05], [9.892, 8.049, 18.03], [1.006, 9.675, 23.685], [1.062, 6.943, 18.394], [8.007, 0.55, 22.214], [1.306, 6.728, 12.388], [4.173, 8.948, 15.29], [6.358, 9.679, 19.566], [2.757, 3.129, 23.323], [9.673, 4.04, 16.029], [4.241, 3.01, 12.855], [6.248, 4.843, 14.251], [1.64, 7.067, 16.442], [4.126, 1.506, 17.22], [8.047, 6.827, 18.187], [7.622, 9.673, 11.629], [2.783, 5.44, 18.161], [6.361, 7.764, 14.792], [7.386, 2.786, 16.776], [0.929, 4.178, 11.707], [4.998, 4.988, 12.535], [4.529, 6.387, 16.213], [9.84, 2.851, 17.956], [2.736, 4.699, 16.095], [3.04, 8.066, 11.911], [0.875, 5.078, 14.915], [7.915, 6.488, 14.203], [6.125, 5.209, 18.021], [6.303, 0.537, 18.047]]}, "notes_on_the_results": {"known_limit": "Where our DFT code holds a lanthanide's 4f shell in the core, it uses pslibrary's PAW files with an added f projector. That projector was set by agreement with VASP, so a repeat in VASP isn't wholly independent. "}, "run_times": ["melt and quench of 2 cells with the learned potential PET-MAD, 64 runs (164 atoms): 2,110 to 5,670 s each on 4 vCPUs (AMD EPYC, Intel Xeon).", "r²SCAN relaxation in VASP, 128 runs (164 atoms): 1,532 to 10,243 s each on 16 vCPUs (AMD EPYC, Intel Xeon).", "HSE06 single point in VASP, 4 runs (164 atoms): 1,679 to 2,540 s each on 16 vCPUs (AMD EPYC, Intel Xeon)."]}